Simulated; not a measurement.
{"material": "amorphous B₀.₆Ba₀.₄O₁.₃ on GaN", "family": "amorphous insulators on GaN and silicon carbide", "design": {"channel": "GaN", "host": "B", "guest": "Ba", "share": 0.4, "nitrogen": 0}, "what": "one cell of amorphous B₀.₆Ba₀.₄O₁.₃", "formula": "Ba20B30O65", "method": "Quenched from the melt with the learned potential PET-MAD, which also gave the vibrations, and relaxed with its cell in r²SCAN (our DFT code). The gap with vibrations is from one snapshot, so its difference from the gap at rest is noisy. A gap is at Γ. It passes over one filled level for every 20 anions, and up to as many empty ones that are spread over fewer than ten atoms. The optical permittivity is from r²SCAN in VASP.", "check_against_measurements": {"summary": "Barriers for holes were compared with 18 photoemission values from three groups, mostly of simple oxides on GaN. A change of insulator within one group's values was 0.63 eV off, against 1.03 eV for predicting no change, but among the metal oxides alone it was hardly better than predicting no change. Barriers for electrons failed the same check (1.6 eV off, no better than no change), and oxynitrides, the interface's own dipole and the other properties are unchecked.", "properties": {"barrier for holes": {"bar": "missed, with an error in a change of 0.63 eV, where 0.5 was allowed and predicting no change gives 1.03", "least_change_taken_as_resolved": "0.65 eV"}}, "failed": {"barrier for electrons": "an error in a change of 1.63 eV, against a bar of 0.50 and 1.60 for predicting no change"}}, "known_limit": "Against 12 measured cases on GaN and SiC, ten of this method's conduction edges were within about 0.8 eV, as often high as low. MgO's was about 3 eV too low, and that of an oxide of Al and Ti 1.5 eV too high. So a change in the barrier for electrons between insulators was no better than predicting none.", "caveats": ["By our own rule, a cell is partly crystallised if its cations' strongest Bragg peak is over half a perfect crystal's. Glassy ones have 0.15 to 0.4 of it, and some lie between.", "The hybrid's gaps of these glasses can miss those of real films by about 2 eV either way. Silica's is 9.9 eV against a measured 8.9 (Afanas'ev and Stesmans, 2000), and MgO's barriers on GaN are 2.3 eV for holes and 0.1 for electrons, against a measured 1.2 and 2.8 (Supardan and colleagues, 2019)."], "quench_ps": 13.8, "partly_crystallised": false, "density_g_cm3": 3.384, "optical_permittivity_zz": 2.455, "gap_ev": {"r2scan": 3.87, "hse06": 4.806, "dielectric_dependent_pbe0": 6.977, "dielectric_dependent_pbe0_with_vibrations": 6.656}, "cations": {"B": {"anions_around": 2.433, "median_bond_angstrom": 1.317}, "Ba": {"anions_around": 7.0, "median_bond_angstrom": 2.757}}, "largest_force_left_ev_angstrom": 1.548, "structure_from_learned_potential": {"lattice_angstrom": [[13.177, 0.0, 0.0], [0.0, 13.177, 0.0], [0.0, 0.0, 13.177]], "sites_fractional": [["B", 0.9398, 0.6259, 0.9483], ["O", 0.0768, 0.0136, 0.17], ["O", 0.8398, 0.4771, 0.3125], ["O", 0.5748, 0.505, 0.0674], ["O", 0.2457, 0.208, 0.1541], ["O", 0.5833, 0.7828, 0.0039], ["B", 0.199, 0.4286, 0.6321], ["B", 0.0045, 0.9617, 0.0985], ["O", 0.4382, 0.8968, 0.0559], ["Ba", 0.9325, 0.5339, 0.6801], ["O", 0.7234, 0.1611, 0.514], ["O", 0.4981, 0.1411, 0.8312], ["Ba", 0.0445, 0.4963, 0.2946], ["Ba", 0.0875, 0.4521, 0.0123], ["Ba", 0.7316, 0.3275, 0.4024], ["O", 0.3022, 0.9778, 0.6809], ["O", 0.6228, 0.3758, 0.6041], ["Ba", 0.7702, 0.8182, 0.1118], ["Ba", 0.4667, 0.033, 0.2175], ["O", 0.8267, 0.9038, 0.5577], ["B", 0.0541, 0.0997, 0.3965], ["B", 0.2427, 0.9614, 0.7545], ["O", 0.2854, 0.3957, 0.6081], ["O", 0.1367, 0.6911, 0.3583], ["B", 0.5228, 0.495, 0.3053], ["B", 0.6725, 0.082, 0.0789], ["O", 0.3866, 0.3401, 0.8636], ["O", 0.1053, 0.8572, 0.5611], ["O", 0.7203, 0.8289, 0.3089], ["O", 0.8875, 0.4892, 0.1369], ["O", 0.3118, 0.1139, 0.8584], ["O", 0.1815, 0.9384, 0.8244], ["Ba", 0.4532, 0.2755, 0.6705], ["O", 0.7829, 0.4083, 0.703], ["B", 0.3436, 0.2393, 0.1141], ["B", 0.6206, 0.1561, 0.5147], ["O", 0.3068, 0.7354, 0.1938], ["O", 0.5724, 0.1949, 0.4256], ["O", 0.6461, 0.8421, 0.5633], ["B", 0.0105, 0.333, 0.4797], ["B", 0.329, 0.4067, 0.9001], ["O", 0.2543, 0.5551, 0.4207], ["Ba", 0.524, 0.9591, 0.6738], ["O", 0.113, 0.4605, 0.6584], ["O", 0.6847, 0.6565, 0.731], ["O", 0.9055, 0.5798, 0.8643], ["B", 0.7019, 0.3926, 0.6561], ["B", 0.737, 0.8709, 0.5598], ["O", 0.0456, 0.1116, 0.4924], ["O", 0.4225, 0.2833, 0.4816], ["B", 0.8418, 0.4312, 0.22], ["B", 0.7192, 0.6419, 0.6436], ["B", 0.4057, 0.1281, 0.852], ["Ba", 0.7194, 0.6314, 0.353], ["O", 0.5467, 0.572, 0.2333], ["B", 0.4551, 0.7749, 0.4901], ["O", 0.6702, 0.9226, 0.8006], ["O", 0.1398, 0.0582, 0.3391], ["B", 0.2009, 0.6286, 0.3916], ["B", 0.8865, 0.5968, 0.1305], ["B", 0.3212, 0.8132, 0.2468], ["O", 0.9861, 0.105, 0.3092], ["B", 0.0562, 0.792, 0.6099], ["O", 0.4115, 0.1671, 0.345], ["O", 0.2739, 0.4732, 0.941], ["O", 0.0331, 0.6659, 0.9636], ["O", 0.3289, 0.8936, 0.2983], ["O", 0.0972, 0.2286, 0.0534], ["O", 0.4261, 0.4606, 0.3089], ["O", 0.8159, 0.3343, 0.2039], ["O", 0.7989, 0.8218, 0.8997], ["O", 0.1225, 0.3377, 0.1964], ["O", 0.152, 0.5551, 0.1465], ["O", 0.8685, 0.6339, 0.0312], ["O", 0.0105, 0.7306, 0.6676], ["Ba", 0.903, 0.1881, 0.1129], ["B", 0.6081, 0.5663, 0.1437], ["O", 0.9061, 0.9747, 0.1119], ["Ba", 0.8786, 0.0911, 0.5902], ["Ba", 0.2838, 0.3181, 0.3385], ["Ba", 0.3547, 0.5376, 0.1388], ["O", 0.4142, 0.8531, 0.5285], ["O", 0.5856, 0.4492, 0.8474], ["Ba", 0.5394, 0.3133, 0.0072], ["Ba", 0.2125, 0.0579, 0.0114], ["O", 0.7637, 0.6194, 0.5613], ["O", 0.4643, 0.5025, 0.7101], ["O", 0.0932, 0.3458, 0.4331], ["O", 0.5615, 0.123, 0.5926], ["O", 0.0583, 0.9095, 0.0288], ["O", 0.4886, 0.6932, 0.4545], ["O", 0.6901, 0.1725, 0.0538], ["O", 0.5858, 0.9559, 0.355], ["B", 0.5104, 0.8404, 0.0284], ["B", 0.6538, 0.893, 0.3356], ["O", 0.9143, 0.66, 0.2043], ["O", 0.9284, 0.0248, 0.7829], ["Ba", 0.0043, 0.8355, 0.8527], ["O", 0.6913, 0.6263, 0.1418], ["B", 0.9205, 0.0921, 0.8511], ["O", 0.3691, 0.3383, 0.1177], ["B", 0.7332, 0.8716, 0.8494], ["B", 0.4664, 0.2139, 0.4188], ["Ba", 0.4397, 0.5006, 0.5092], ["B", 0.5253, 0.4793, 0.7792], ["O", 0.924, 0.3289, 0.5201], ["O", 0.6532, 0.9945, 0.1116], ["O", 0.5954, 0.4719, 0.375], ["O", 0.9148, 0.1598, 0.917], ["B", 0.1512, 0.2612, 0.135], ["Ba", 0.6933, 0.6047, 0.9295], ["O", 0.4025, 0.1634, 0.0775], ["Ba", 0.0996, 0.7326, 0.1477], ["B", 0.0672, 0.0553, 0.2615], ["Ba", 0.2515, 0.9603, 0.4827]]}, "structure_after_r2scan": {"lattice_angstrom": [[12.005, -0.25, 0.217], [-0.25, 12.872, -0.137], [0.217, -0.137, 13.063]], "sites_fractional": [["B", 0.9121, 0.6402, 0.902], ["O", 0.1041, 0.9875, 0.1543], ["O", 0.843, 0.4968, 0.3122], ["O", 0.5662, 0.5364, 0.0675], ["O", 0.2784, 0.2101, 0.1268], ["O", 0.4885, 0.8141, 0.9096], ["B", 0.1727, 0.377, 0.672], ["B", 0.0127, 0.9687, 0.0796], ["O", 0.3339, 0.8865, 0.0221], ["Ba", 0.935, 0.5461, 0.6686], ["O", 0.7418, 0.1502, 0.5302], ["O", 0.5313, 0.2244, 0.8904], ["Ba", 0.0663, 0.5286, 0.2573], ["Ba", 0.0625, 0.437, 0.9542], ["Ba", 0.7173, 0.3238, 0.4135], ["O", 0.308, 0.029, 0.6516], ["O", 0.6309, 0.3624, 0.6214], ["Ba", 0.7966, 0.8317, 0.1455], ["Ba", 0.4258, 0.0098, 0.1919], ["O", 0.891, 0.9568, 0.6491], ["B", 0.0781, 0.1021, 0.3766], ["B", 0.233, 0.9918, 0.7117], ["O", 0.2457, 0.3361, 0.6147], ["O", 0.1556, 0.6535, 0.4023], ["B", 0.4978, 0.4865, 0.3185], ["B", 0.6711, 0.0633, 0.0897], ["O", 0.272, 0.2347, 0.8373], ["O", 0.1368, 0.8769, 0.5392], ["O", 0.7171, 0.8496, 0.3388], ["O", 0.8705, 0.4915, 0.1276], ["O", 0.4293, 0.0568, 0.8583], ["O", 0.1634, 0.9586, 0.7789], ["Ba", 0.4339, 0.212, 0.6868], ["O", 0.8098, 0.3646, 0.7168], ["B", 0.3907, 0.2221, 0.0802], ["B", 0.6327, 0.1216, 0.5208], ["O", 0.3248, 0.6881, 0.1728], ["O", 0.5871, 0.1497, 0.4244], ["O", 0.7105, 0.8722, 0.5916], ["B", 0.0112, 0.3789, 0.4674], ["B", 0.2802, 0.3204, 0.8851], ["O", 0.2548, 0.5818, 0.5514], ["Ba", 0.5348, 0.9252, 0.7174], ["O", 0.096, 0.4167, 0.7275], ["O", 0.6134, 0.6991, 0.7164], ["O", 0.8471, 0.6524, 0.8204], ["B", 0.718, 0.3633, 0.6729], ["B", 0.8007, 0.9159, 0.6163], ["O", 0.0762, 0.1552, 0.4606], ["O", 0.4388, 0.2573, 0.4828], ["B", 0.8275, 0.4454, 0.2219], ["B", 0.6801, 0.6624, 0.6499], ["B", 0.4692, 0.1408, 0.9083], ["Ba", 0.7, 0.6378, 0.3738], ["O", 0.5345, 0.5628, 0.2468], ["B", 0.4641, 0.7364, 0.5352], ["O", 0.6885, 0.9945, 0.8505], ["O", 0.1671, 0.0412, 0.3256], ["B", 0.2056, 0.6185, 0.477], ["B", 0.8902, 0.5944, 0.0944], ["B", 0.3195, 0.7656, 0.2325], ["O", 0.0037, 0.0913, 0.2917], ["B", 0.0785, 0.8064, 0.5814], ["O", 0.4053, 0.1259, 0.3548], ["O", 0.2807, 0.4058, 0.9338], ["O", 0.0239, 0.6594, 0.8991], ["O", 0.3076, 0.8513, 0.2793], ["O", 0.1106, 0.2367, 0.0379], ["O", 0.3902, 0.4509, 0.3229], ["O", 0.7823, 0.3476, 0.2118], ["O", 0.773, 0.8481, 0.9405], ["O", 0.1415, 0.3301, 0.1954], ["O", 0.1492, 0.5484, 0.0804], ["O", 0.855, 0.6039, 0.9931], ["O", 0.0198, 0.7394, 0.6312], ["Ba", 0.9165, 0.2074, 0.1377], ["B", 0.5926, 0.5909, 0.1539], ["O", 0.9134, 0.0049, 0.106], ["Ba", 0.9207, 0.1658, 0.6174], ["Ba", 0.2672, 0.2805, 0.3573], ["Ba", 0.3506, 0.4846, 0.1201], ["O", 0.4168, 0.8133, 0.5756], ["O", 0.599, 0.4656, 0.8514], ["Ba", 0.6483, 0.3467, 0.0177], ["Ba", 0.2184, 0.0672, 0.9558], ["O", 0.7474, 0.6192, 0.5867], ["O", 0.4327, 0.4193, 0.7456], ["O", 0.0996, 0.4052, 0.4197], ["O", 0.5609, 0.0777, 0.5911], ["O", 0.0464, 0.9161, 0.9951], ["O", 0.5132, 0.6611, 0.4937], ["O", 0.7111, 0.1533, 0.0764], ["O", 0.5237, 0.917, 0.3552], ["B", 0.413, 0.8534, 0.9651], ["B", 0.6213, 0.8861, 0.351], ["O", 0.9402, 0.6721, 0.1471], ["O", 0.9401, 0.1598, 0.8178], ["Ba", 0.9689, 0.8503, 0.8112], ["O", 0.6684, 0.6715, 0.1591], ["B", 0.9044, 0.2264, 0.8806], ["O", 0.4519, 0.3079, 0.0951], ["B", 0.727, 0.9238, 0.9002], ["B", 0.4746, 0.1774, 0.4218], ["Ba", 0.4306, 0.4618, 0.5433], ["B", 0.5157, 0.4414, 0.7988], ["O", 0.921, 0.3593, 0.5168], ["O", 0.6317, 0.9735, 0.1118], ["O", 0.5759, 0.4634, 0.3875], ["O", 0.8763, 0.2929, 0.9488], ["B", 0.1743, 0.2635, 0.1192], ["Ba", 0.6467, 0.6584, 0.9198], ["O", 0.4209, 0.1316, 0.029], ["Ba", 0.1444, 0.7322, 0.0495], ["B", 0.0906, 0.0335, 0.2465], ["Ba", 0.324, 0.9549, 0.4597]]}, "run_times": ["r²SCAN and HSE06 on the channel's crystal in our DFT code (4 atoms): 11 s on 16 vCPUs (Intel Xeon).", "melt, quench and vibrations of the glass with PET-MAD, 6 runs (115 atoms): 2,493 to 4,988 s each on 4 vCPUs (AMD EPYC).", "r²SCAN relaxation of the glass in our DFT code, 6 runs (115 atoms): 607 to 1,363 s each on 16 vCPUs (Intel Xeon).", "levels of the glass in our DFT code, once with HSE06 and twice with dielectric-dependent PBE0, 6 runs (115 atoms): 420 to 1,497 s each on 16 vCPUs (Intel Xeon).", "melt and quench of the insulator on the channel with PET-MAD, 10 runs (292 atoms): 1,234 to 1,642 s each on 16 vCPUs (AMD EPYC).", "r²SCAN relaxation of the stack in our DFT code, 10 runs (382 atoms): 577 to 1,642 s each on 16 vCPUs (Intel Xeon)."]}